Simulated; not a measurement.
{"fragment": "Co(iPr-amd)2", "formula": "CoC16H34N4", "abbreviations": {"iPr-amd": "N,N'-diisopropylacetamidinate, C8H17N2"}, "face": "Co(0001)", "about": "Part of a network of reactions for the thermal atomic layer deposition of Co on itself. The slab was cut from the crystal at rev-vdW-DF2's lattice (a = 2.478, c = 4.003 Å), and is 6.0 Å thick, with its lowest 50% of atoms held. It's a magnet in rev-vdW-DF2, with up to 1.7 μB on an atom, and the learned potentials that proposed its structures take no spin. In rev-vdW-DF2's tests of this slab with Cl, CO and an adatom, a finer k-mesh than the energies' moved an energy of adsorption by up to 0.02 eV (1.2%), a wider cell (where the site was the same) by 0.01 eV (0.7%), and more held layers by 0.02 eV (0.9%), where the percentages are of those energies' mean size. r²SCAN+rVV10 makes the clean slab a stronger magnet than rev-vdW-DF2 does (1.80 μB an atom against 1.67), and can stand apart on it: counted from CH₄ and H₂, it puts a C atom 0.67 eV higher, against at most 0.13 on the pure metals without spin.", "method": "Plane-wave PAW DFT. rev-vdW-DF2 made the structures and vibrations, from starts that learned potentials proposed, and r²SCAN+rVV10, optB88-vdW and RPBE are single points on those structures. optB88-vdW is close kin to rev-vdW-DF2, so their agreement shows little, and RPBE has no dispersion, so it binds large fragments too weakly. A star marks what is adsorbed. Each fragment is alone in its cell on a clean face, where a film that grows is crowded and rough. Energies are electronic, with no zero-point energy unless they say so. The slab is Co100, with its lowest 50 atoms held, in a cell of 1.33 nm² by 25 Å, with a dipole correction. Its k-mesh is 2×2 shifted for structures and 2×2 shifted for energies, which are extrapolated from a Gaussian smearing of 0.2 eV. Each energy had a search for lower electronic states. rev-vdW-DF2's also tested for a magnet, and the other methods have spin only where it found one. Free molecules and solids were relaxed in rev-vdW-DF2 too, in cells and meshes of their own, and each method has one cutoff for them and the slab. Atoms count as bonded within 1.22 times the sum of their covalent radii plus 0.1 Å, and hollows of different stacking aren't told apart. Wavenumbers are with the slab held still, so by the reduced mass the stretch of a bond to one of its atoms is too low, by up to about half where that atom is much the lighter.", "search": "The learned potential PET-MAD relaxed 112 starts, which were made by bringing the free molecule down onto the face, and as that could put its centre on the slab, 72 more that were docked. It then tried 96 changes to the lowest. Another learned potential relaxed 144 more starts. DFT relaxed 4 of the proposed structures.", "known_errors": ["Against 9 binding energies of H, O and small molecules on Ru, Rh and Ir, derived from measurements, the mean absolute error was 0.33 eV (29% of the mean size) in rev-vdW-DF2, 0.49 (43%) in r²SCAN+rVV10, 0.33 (29%) in optB88-vdW and 0.29 (25%) in RPBE. In rev-vdW-DF2, all of them were too strong. RPBE's error is mostly that of NH₃ and two alkanes, which it binds too weakly or not at all. In rev-vdW-DF2, 7 differences between them of over 0.2 eV (0.61 on average) were 25% off, and 100% had the right sign. So rev-vdW-DF2 missed our pass mark (0.2 eV and 25%, with differences under 50% off and 85% right in sign). Trends between faces are barely tested. No measured case had a halogen, a precursor or a large ligand, or was on Mo or a compound.", "In all 26 whole reactions that were checked against tabulated enthalpies (of metal halides, carbonyls and RuO₄), all four methods put the way from the gaseous precursor to the film too far uphill, by a mean 1.6 to 1.9 eV a molecule (47% to 57% of the mean size). Their spread doesn't show this error, and how it's shared among the steps is unknown.", "A random 75 early fragments were searched again, about three times as hard and from another seed. In rev-vdW-DF2 that found a state over 0.1 eV lower (3% of a mean formation energy) in 6 of them, by at most 0.8 eV. The larger ones among them had had about 50 to 65 starts on PET-MAD, where later ones have 112."], "first_starts_that_became_something_else_on_PET-MAD": {"Co(CH3CH(CH3)NC(CH2)NCH(CH3)CH3)(iPr-amd)* + H*": 3}, "adsorption_energy_eV": {"reaction": "Co(iPr-amd)2(g) → Co(iPr-amd)2*", "unpaired_electrons_in_the_gas": 1, "rev-vdW-DF2": -3.02, "r²SCAN+rVV10": -3.11, "optB88-vdW": -3.23, "RPBE": 1.28, "range": "4.51 eV, 170% of their mean size (0.21 eV without RPBE)", "signs": "differ, but only by RPBE's"}, "formation_energy_eV": {"reaction": "Co(solid) + 16 CH4(g) + 4 NH3(g) → Co(iPr-amd)2* + 21 H2(g)", "rev-vdW-DF2": 12.24, "r²SCAN+rVV10": 13.47, "optB88-vdW": 11.66, "RPBE": 19.72, "range": "8.06 eV, 56% of their mean size (1.81 eV without RPBE)", "signs": "agree"}, "desorption": {"about": "Whole, by detailed balance with an ideal gas, assuming that every collision sticks with no barrier, on 15 sites a nm². It may react sooner. The adsorbate's atoms vibrate harmonically on a rigid slab, with imaginary modes and those under 50 cm⁻¹ raised to that, which understates the entropy of what is loosely bound.", "°C": [200, 300, 400], "rev-vdW-DF2_zero_point_change_on_adsorbing_eV": -0.05, "free_energy_of_adsorption_at_10_Pa_eV": {"rev-vdW-DF2": [-1.35, -0.99, -0.64], "r²SCAN+rVV10": [-1.44, -1.08, -0.72], "optB88-vdW": [-1.56, -1.2, -0.84]}, "log10_rate_constant_per_s": {"rev-vdW-DF2": [-10.8, -5.1, -1.2], "r²SCAN+rVV10": [-11.7, -5.9, -1.8], "optB88-vdW": [-12.9, -6.9, -2.7], "range": [2.1, 1.8, 1.5]}, "unbound_at_this_structure_or_too_weakly_bound_for_a_rate_in": ["RPBE"]}, "in_rev-vdW-DF2": {"bonded": "Co to 3 Co; N to 1 Co (×3)", "bonds_to_the_slab_Å": {"Co1–Co(s)": [2.25, 2.41, 2.58], "N7–Co(s)": [2.06], "N18–Co(s)": [2.02], "N34–Co(s)": [2.03]}, "own_bonds_Å": {"C2–C6": 1.52, "C6–N7": 1.32, "N7–C8": 1.49, "C8–C10": 1.53, "C8–C14": 1.52, "Co1–N18": 2.07, "C6–N18": 1.39, "N18–C19": 1.52, "C19–C21": 1.52, "C19–C25": 1.53, "C29–C33": 1.51, "Co1–N34": 2.07, "C33–N34": 1.41, "N34–C35": 1.5, "C35–C37": 1.53, "C35–C41": 1.53, "Co1–N45": 2.31, "C33–N45": 1.3, "N45–C46": 1.47, "C46–C48": 1.53, "C46–C52": 1.53}, "bader_charge_e": -0.5, "bader_charges_e": {"Co1": 0.57, "C2": 0.01, "C6": 0.93, "N7": -1.08, "C8": 0.33, "C10": 0.01, "C14": 0.0, "N18": -1.06, "C19": 0.28, "C21": 0.01, "C25": 0.01, "C29": -0.0, "C33": 0.96, "N34": -1.05, "C35": 0.33, "C37": 0.01, "C41": 0.01, "N45": -1.13, "C46": 0.35, "C48": 0.03, "C52": 0.01}, "work_function_eV": {"clean": 5.22, "with_it": 3.36}, "d_band_centre_of_the_bonded_atoms_when_clean_eV": -1.39, "moment_of_the_cell_μB": {"clean": 165.6, "with_it": 166.92}, "largest_move_of_a_slab_atom_Å": 0.28, "wavenumbers_cm-1": "38 52 58 65 70 75 84 96 103 107 110 116 123 132 137 143 149 162 174 183 188 194 200 215 217 228 231 236 246 247 259 269 289 294 309 314 320 329 336 367 385 390 418 436 440 459 463 497 500 524 533 575 605 655 663 759 761 792 797 859 867 879 889 896 897 910 912 921 928 931 933 953 967 999 1002 1006 1007 1076 1091 1101 1103 1110 1114 1119 1125 1137 1141 1148 1156 1212 1218 1257 1278 1281 1311 1317 1320 1324 1330 1334 1340 1341 1342 1347 1350 1354 1357 1359 1367 1384 1402 1409 1411 1416 1418 1419 1422 1425 1426 1428 1430 1432 1435 1438 1439 1448 1448 1452 1455 1465 1567 2570 2690 2756 2865 2890 2915 2915 2924 2929 2932 2933 2938 2948 2957 2959 2969 2977 2978 2981 2984 2985 2989 2991 2999 3001 3001 3004 3009 3016 3028 3037 3051 3054 3106", "poses_and_their_eV_above_it_on_the_structures_mesh": [["Co to 3 Co; N to 1 Co (×3)", 0.0], ["Co to 4 Co; N to 1 Co (×2)", 0.09], ["Co to 3 Co; C to 1 Co (×2); N to 1 Co (×4)", 0.29], ["Co to 1 Co; C to 1 Co (×2); N to 1 Co (×4)", 0.39]], "structure_Å": "Co1 0.00 0.00 1.89; C2 -1.25 2.09 4.45; H3 -0.20 2.05 4.74; H4 -1.74 1.21 4.90; H5 -1.72 2.98 4.89; C6 -1.39 2.06 2.94; N7 -2.56 2.03 2.33; C8 -3.74 2.14 3.24; H9 -3.45 1.78 4.23; C10 -4.15 3.61 3.38; H11 -4.99 3.71 4.08; H12 -3.31 4.23 3.72; H13 -4.48 4.00 2.40; C14 -4.93 1.27 2.84; H15 -4.63 0.25 2.58; H16 -5.50 1.71 1.99; H17 -5.64 1.23 3.68; N18 -0.21 2.03 2.20; C19 0.87 2.98 2.70; H20 1.42 3.22 1.75; C21 1.96 2.39 3.58; H22 2.21 1.38 3.23; H23 1.69 2.36 4.64; H24 2.86 3.02 3.49; C25 0.34 4.32 3.23; H26 -0.53 4.67 2.64; H27 1.13 5.08 3.11; H28 0.07 4.28 4.29; C29 1.04 -3.69 3.31; H30 2.09 -3.85 3.04; H31 0.45 -4.39 2.71; H32 0.92 -3.94 4.38; C33 0.63 -2.27 3.01; N34 -0.49 -1.98 2.20; C35 -1.81 -2.33 2.80; H36 -2.55 -2.13 1.99; C37 -2.02 -3.78 3.23; H38 -1.47 -4.02 4.16; H39 -3.09 -3.94 3.42; H40 -1.72 -4.50 2.45; C41 -2.17 -1.38 3.93; H42 -2.21 -0.35 3.54; H43 -1.43 -1.42 4.75; H44 -3.16 -1.63 4.35; N45 1.27 -1.21 3.39; C46 2.47 -1.36 4.24; H47 2.61 -2.43 4.49; C48 2.26 -0.62 5.56; H49 2.14 0.46 5.41; H50 3.12 -0.79 6.23; H51 1.35 -1.00 6.07; C52 3.74 -0.92 3.51; H53 3.89 -1.52 2.59; H54 4.62 -1.07 4.15; H55 3.71 0.14 3.20; Co(s) 1.15 -0.21 -0.03; Co(s) -0.21 1.93 0.19; Co(s) -1.48 -0.21 0.00; Co(s) -2.71 1.95 0.28; Co(s) -0.19 -2.34 0.22"}, "doubts": ["Some of these results are doubtful; see the notes after them."], "notes_on_the_results": {"doubts": ["Each method takes the free molecule at its own lowest spin, with 1 unpaired electron in rev-vdW-DF2, but 3 in r²SCAN+rVV10 and 3 in RPBE. On the surface they all began from rev-vdW-DF2's spin, so one that favours another may bind it too weakly, by up to several tenths of an eV."]}, "run_times": ["a search for a fragment's poses with the learned potential PET-MAD (155 atoms): 2,912 s on 16 vCPUs (AMD EPYC).", "relaxations with a learned potential, and not DFT (155 atoms): 46 s on one shared H100.", "rev-vdW-DF2 relaxation of a slab, 5 runs (100 to 155 atoms): 225 to 4,975 s each on 16 vCPUs (AMD EPYC, Intel Xeon).", "rev-vdW-DF2 single point on a slab, with a search for lower electronic states, 4 runs (100 to 155 atoms): 424 to 685 s each on 16 vCPUs (AMD EPYC, Intel Xeon).", "r²SCAN+rVV10 single point on a slab, with a search for lower electronic states, 2 runs (100 to 155 atoms): 836 to 1,983 s each on 16 vCPUs (Intel Xeon).", "optB88-vdW single point on a slab, with a search for lower electronic states, 2 runs (100 to 155 atoms): 289 to 705 s each on 16 vCPUs (AMD EPYC, Intel Xeon).", "RPBE single point on a slab, with a search for lower electronic states, 2 runs (100 to 155 atoms): 297 to 599 s each on 16 vCPUs (AMD EPYC, Intel Xeon).", "rev-vdW-DF2 force constants of an adsorbate by finite differences in the DFT code, 10 runs (155 atoms): 1,683 to 3,585 s each on 16 vCPUs (AMD EPYC, Intel Xeon)."]}